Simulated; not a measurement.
{"formula": "BaCaZnSn", "space_group": "F-43m", "property": "Mössbauer parameters", "of": {"nucleus": "119Sn"}, "method": {"name": "r²SCAN", "program": "dft", "known_error": "In our tests its isomer shifts missed 27 measured ones by 0.12 mm/s on average, and its splittings were typically a quarter off, and too large for tin(II)."}, "notes": ["The parameters are for atoms at rest. Velocities are for the γ ray of 23.87 keV.", "The isomer shift is against CaSnO₃ or SnO₂, from the density at the nucleus by a straight line that is fitted to the measured shifts of 27 sites. How well it ranks similar crystals hasn't been tested.", "The values leave out spin–orbit coupling."], "caution": "The crystal's structure or ground state is in some doubt; see the notes after the results.", "values": {"sites": {"Sn": {"isomer_shift_mm_per_s": 2.06, "quadrupole_splitting_mm_per_s": 0}}}, "structure": {"cell": {"a": 7.991}, "sites": [["Ba", "4a", 0, 0, 0], ["Ca", "4b", 0.5, 0.5, 0.5], ["Zn", "4c", 0.25, 0.25, 0.25], ["Sn", "4d", 0.75, 0.75, 0.75]], "relaxed_in": "r²SCAN", "starting_structure": "a calculated one from the Alexandria database"}, "ground_state": {"method": "r²SCAN", "program": "dft", "energy_above_hull_meV_per_atom": 158, "magnetic_order": "none"}, "notes_on_the_results": {"notes": ["By Löwdin's projections, Sn's valence shell holds 1.45 s and 3.35 p electrons. These counts move charge from anions to cations, so they compare only between sites with like neighbours, and to about 0.03 electron. In a few test crystals an s electron was worth about +3.6 mm/s of shift, and a p electron −0.4.", "The remaining notes are on the crystal's structure and ground state.", "In r²SCAN, a gap as narrow as this crystal's is often half the real one, or less."]}, "run_times": {"this_property": ["r²SCAN single point with electric field gradients (4 atoms, 7×7×7 k-mesh): 6 s on 4 vCPUs (Intel Xeon).", "r²SCAN single point (4 atoms, 7×7×7 k-mesh): 7 s on 4 vCPUs (AMD EPYC).", "Together these used 52 vCPU-seconds."]}}